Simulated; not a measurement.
{"formula": "ScZr2Zn", "space_group": "I4/mmm", "property": "plasma frequency and Fermi velocity", "method": {"name": "r²SCAN", "program": "The DFT code and BoltzTraP2 26.3.1", "known_error": "In our tests on 28 metals, its plasma frequencies missed the measured ones by 13% in the median and were mostly too high, most of all in the magnets Fe and FeSn, at 1.7 and 2.6 times the measured."}, "notes": ["BoltzTraP2 interpolated the bands from 739 irreducible k-points. The sums over the Fermi surface are at 300 K, without spin–orbit coupling. The plasma frequency is Drude's, unscreened. All electrons are taken to have one mean free path λ, which isn't calculated. Correlations that make electrons heavier are left out."], "values": {"plasma_frequency_eV": 2.63, "rms_fermi_velocity_1e5_m_per_s": 2.8, "resistivity_times_mean_free_path_1e-16_ohm_m2": 20.9, "lowest_plasma_frequency_eV": 1.59, "highest_plasma_frequency_eV": 3.02, "resistivity_times_mean_free_path_along_best_axis_1e-16_ohm_m2": 16.2, "resistivity_times_mean_free_path_along_worst_axis_1e-16_ohm_m2": 50.0}, "structure": {"cell": {"a": 4.576, "c": 16.036}, "sites": [["Sc", "4e", 0, 0, 0.14], ["Zr", "4c", 0, 0.5, 0], ["Zr", "4e", 0, 0, 0.3634], ["Zn", "4d", 0, 0.5, 0.25]], "relaxed_in": "r²SCAN", "starting_structure": "a calculated one from the Alexandria database"}, "ground_state": {"method": "r²SCAN", "program": "dft", "energy_above_hull_meV_per_atom": 37, "magnetic_order": "none"}, "notes_on_the_results": {"notes": ["The plasma frequency is 3.02 eV in the ab plane and 1.59 along c, with a root mean square of 2.63. On their own k-mesh, these sums have 0.71 states per eV and atom at the Fermi level.", "The resistivity times λ is 16.2 × 10⁻¹⁶ Ω m² in the ab plane and 50.0 along c, with a harmonic mean of 20.9."]}, "run_times": {"this_property": ["r²SCAN single point with band energies, 2 runs (8 atoms, 288 k-points): 16 s (bands at 117 k-points) and 23 s (bands at 48 k-points) on 4 vCPUs.", "r²SCAN single point with band energies, 5 runs (8 atoms, 288 k-points): from 10 s (bands at 278 k-points) to 16 s (bands at 739 k-points) on 16 vCPUs (AMD EPYC), summing to 62 s.", "BoltzTraP2, band interpolation and Boltzmann transport, 4 runs (8 atoms, 9 bands): from 3 s (48 irreducible k-points) to 6 s (739 irreducible k-points) on 4 vCPUs (AMD EPYC), summing to 16 s.", "Together these used 20 vCPU-minutes."]}}